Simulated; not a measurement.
{"subject": "Diffusion of one Au adatom on Mo(100)", "series": ["Adatoms on Mo(100), in which the adatom changes", "Au adatoms on metals' bcc (100) faces, in which the substrate's metal changes"], "substrate": "The cell has Mo₉₆ and one adatom, in 12.52 × 12.52 Å at 90°, and is 23.3 Å high. It was cut from the bcc crystal (a = 3.130 Å in PBEsol), and its lowest 32 atoms are held. The clean slab was relaxed in each semilocal method, also from one random shake, which found nothing lower by over 0.02 eV. No other reconstruction was tried, whatever the real face does.", "method": {"PBEsol": "Plane-wave PAW in the DFT code, with a cutoff of 420 eV (the middle of a smooth one), 3 × 3 k-points centred on Γ, Gaussian smearing of 0.15 eV extrapolated to zero, and a dipole correction. Sites and saddles were run without spin, unless a test of each found a lower magnetic state. Each site and saddle is converged to 0.03 eV/Å on DFT's own forces, and each saddle's DFT curvature along its path is negative or nearly zero, unless a doubt says otherwise. Forces had an SCF tolerance of 1e-6 eV an atom, which is looser than the default. Each energy had the default, and the program's search for lower electronic states. In a magnetic slab that search keeps the order of the slab's moments.", "r²SCAN+rVV10": "Converged in the same way at its own lattice constant (+0.4%), with a cutoff of 450 eV. Its points began at PBEsol's, and it had no search of its own for other sites or paths.", "RPBE": "Converged in the same way at its own lattice constant (+1.4%), with a cutoff of 420 eV. PBEsol's points didn't give its barriers, so it had a search of its own, from those paths.", "search": "The learned potential PET-MAD-S v1.6.0, corrected to this case's 43 PBEsol points, proposed the structures. From 9 unlike places it found 1 site and traced 2 paths between sites, and 3 exchanges with one surface atom, of which DFT followed the lowest if it came within about 0.6 eV of the hops. Every energy here is DFT's, but which sites a saddle joins, and the stability of each point in other directions, rest on that corrected potential.", "left_out": "The energies have no zero-point or thermal part, and no spin–orbit coupling. The cell is neutral, and the surface has no defects but those named."}, "known_errors": ["Against 87 measured barriers on flat faces, mostly of metals, r²SCAN+rVV10's median error is 26% (0.08 eV), more often too high than too low, which misses our mark of 20%. Between cases that share an adatom or a substrate and differ by over 0.1 eV, it has the right order in 169 of 186 pairs, with a mean error of 47% of the mean difference. The measurements have errors too, and those of different laboratories sometimes differ severalfold. On the 67 that all three have, the median errors are 25% in r²SCAN+rVV10, 26% in PBEsol and 19% in RPBE.", "Against 26 measured adsorption energies of metal atoms, nearly all on metals, r²SCAN+rVV10's median error is 26% (0.53 eV; always guessing the measured median gives 15%), and it binds too strongly in 21. That misses our mark of 10%.", "A harder search from other starts, begun on another potential, was made for 24 random cases of this sort. It changed none of 31 barriers by over 0.03 eV, and 2 more had a value in only one of the searches. Rearranged structures are only met by chance, and it met one over 0.1 eV below the usual search's lowest in 1 of those cases. In one its lowest site was 1.6 eV (20%) higher.", "In 15 random cases on flat metals, two more layers with a finer k-mesh and more vacuum changed barriers by a mean of 0.01 eV (2% of their mean size) and at most 0.03 eV, and adsorption energies by a mean of 0.04 eV (1% or less of their mean size) and at most 0.14 eV. In 1 case the larger cell gave no barrier. In one more the two cells' lowest sites were unlike structures, 2.8 eV apart.", "In 11 random cases on flat metals, a wider cell changed barriers by a mean of 0.01 eV (3% of their mean size) and at most 0.07 eV, and adsorption energies by a mean of 0.04 eV (1% of their mean size) and at most 0.11 eV. In one more the two cells' lowest sites were unlike structures, 1.1 eV apart."], "meanings": "An adsorption energy is from the clean slab and the free atom, and is negative where the atom binds. A barrier for hopping is the highest saddle on the lowest route that was found from the adatom's lowest site to a copy of it, less that site's energy. A structure counts as rearranged, and not as a site, if an atom of the slab has left its place, or if the adatom lies over 2 Å below where it would touch the slab from above (by covalent radii). In an exchange the adatom takes a surface atom's place, and that atom becomes the adatom. Its barrier also counts from the lowest site.", "doubts": ["Some of these results are doubtful; see the notes after them."], "energies_eV": {"barrier for hopping, in the easiest direction": {"PBEsol": 0.528, "r²SCAN+rVV10": 0.515, "RPBE": 0.327}, "barrier for hopping, in any other direction": {"PBEsol": 0.574, "r²SCAN+rVV10": 0.528, "RPBE": 0.387}, "barrier for exchange with a surface atom": {"PBEsol": 0.96, "r²SCAN+rVV10": 1.216}, "adsorption energy": {"PBEsol": -4.444, "r²SCAN+rVV10": -4.529, "RPBE": -3.45}}, "agreement_between_methods": ["The barrier for hopping spans 0.201 eV among these 3 methods, or 44% of their mean size.", "The adsorption energy spans 1.079 eV among these 3 methods, or 26% of their mean size.", "Of the easiest hop and exchange, the easiest hop is lower in PBEsol and r²SCAN+rVV10.", "They agree on the sign of each energy that more than one of them gives."], "rates_per_second": {"about": "At 25, 100, 250 and 400 °C, for crossing one copy of that saddle from the site that its barrier counts from, by transition-state theory with no tunnelling or recrossing. Every method takes PBEsol's prefactors, which treat the adatom alone, on a held slab, as a quantum harmonic oscillator. The prefactors haven't been checked against measurements, and an error of 0.1 eV in a barrier changes a rate 49-fold at 25 °C and 5.6-fold at 400 °C.", "hopping, in the easiest direction": {"prefactor": "1.3e12, 1.3e12, 1.3e12, 1.3e12 (from vibrations of 1.7, 2.0 and 2.7 THz at the site, and 2.2 and 3.0 THz across the saddle)", "PBEsol": "1.6e3, 9.8e4, 1.1e7, 1.5e8", "r²SCAN+rVV10": "2.6e3, 1.5e5, 1.5e7, 1.9e8", "RPBE": "4.0e6, 5.1e7, 9.4e8, 4.7e9", "fastest_over_slowest": "2.5e3, 5.2e2, 86, 32"}, "hopping, in any other direction": {"prefactor": "1.5e12, 1.5e12, 1.5e12, 1.5e12 (from vibrations of 1.7, 2.0 and 2.7 THz at the site, and 1.7 and 3.4 THz across the saddle)", "PBEsol": "3.0e2, 2.7e4, 4.5e6, 7.6e7", "r²SCAN+rVV10": "1.8e3, 1.1e5, 1.2e7, 1.7e8", "RPBE": "4.3e5, 9.0e6, 2.8e8, 1.9e9", "fastest_over_slowest": "1.4e3, 3.4e2, 63, 25"}, "exchange with a surface atom": {"prefactor": "1.3e12, 1.3e12, 1.3e12, 1.3e12 (assumed to be that for hopping in the easiest direction, so these rates may be tenfold off or more)", "PBEsol": "7.9e-5, 1.4e-1, 7.5e2, 8.7e4", "r²SCAN+rVV10": "3.7e-9, 5.0e-5, 2.6e0, 1.0e3", "fastest_over_slowest": "2.1e4, 2.9e3, 2.9e2, 83"}}, "routes_in_PBEsol": {"barrier for hopping, in the easiest direction": "On the corrected potential the route has 2 moves, of 2.8 and 2.8 Å, and advances by (3.1, -3.1) Å.", "barrier for hopping, in any other direction": "On the corrected potential the route has 2 moves, of 2.8 and 3.6 Å, and advances by (6.2, 0.0) Å.", "barrier for exchange with a surface atom": "On the corrected potential the Mo atom that is pushed out ends 5.0 Å from where the adatom was."}, "sites_and_saddles_in_PBEsol": {"lowest site": {"place": "a fourfold hollow", "nearest_neighbours_A": "1 Mo at 2.74, 2 Mo at 2.80, 1 Mo at 2.82, 1 Mo at 3.14", "height_over_the_clean_slab's_outermost_atom_A": 1.67, "most_displaced_atom_of_the_slab": "Mo, by 0.08 Å", "adatom's_Bader_charge_e": -0.69, "adatom's_Hirshfeld_moment_muB": 0.0, "change_in_the_work_function_eV": 0.13, "atoms_around_the_adatom_A": "Au 0.00 0.00 0.00; Mo -1.55 -1.55 -1.64; Mo -1.18 1.94 -1.64; Mo 1.94 -1.18 -1.64; Mo 1.62 1.62 -1.65; Mo 0.20 0.20 -3.13"}, "saddle of the hop in the easiest direction": {"energy_over_the_lowest_site_eV": 0.528, "place": "a bridge", "nearest_neighbours_A": "2 Mo at 2.63", "height_over_the_clean_slab's_outermost_atom_A": 1.99, "most_displaced_atom_of_the_slab": "Mo, by 0.11 Å", "adatom's_Bader_charge_e": -0.58, "adatom's_Hirshfeld_moment_muB": 0.0, "change_in_the_work_function_eV": 0.06, "adatom's_rough_share_of_the_motion_along_the_path": 0.96, "atoms_around_the_adatom_A": "Au 0.00 0.00 0.00; Mo 0.08 1.74 -1.97; Mo -0.09 -1.74 -1.97; Mo 1.56 -0.01 -3.44; Mo -1.56 0.01 -3.44; Mo 2.91 1.42 -1.96; Mo -2.91 -1.42 -1.96; Mo 3.22 -1.42 -1.99; Mo -3.22 1.42 -1.99"}, "saddle of the hop in another direction": {"energy_over_the_lowest_site_eV": 0.574, "place": "a bridge", "nearest_neighbours_A": "2 Mo at 2.63", "height_over_the_clean_slab's_outermost_atom_A": 2.27, "most_displaced_atom_of_the_slab": "Mo, by 0.06 Å", "adatom's_Bader_charge_e": -0.54, "adatom's_Hirshfeld_moment_muB": 0.0, "change_in_the_work_function_eV": 0.03, "adatom's_rough_share_of_the_motion_along_the_path": 0.99, "atoms_around_the_adatom_A": "Au 0.00 0.00 0.00; Mo -0.13 1.39 -2.23; Mo 0.13 -1.39 -2.23; Mo 1.58 0.01 -3.70; Mo -1.58 -0.01 -3.70; Mo 2.93 -1.72 -2.25; Mo -2.94 1.72 -2.25"}, "saddle of the exchange": {"energy_over_the_lowest_site_eV": 0.96, "nearest_neighbours_A": "1 Mo at 2.65, 1 Mo at 2.67, 2 Mo at 2.80, 2 Mo at 3.12", "height_over_the_clean_slab's_outermost_atom_A": 0.73, "most_displaced_atom_of_the_slab": "Mo, by 2.22 Å, with its neighbours 1 Mo at 2.39, 1 Mo at 2.54, 1 Mo at 2.55, 1 Au at 2.65, 1 Mo at 2.68 Å", "adatom's_Bader_charge_e": -0.79, "adatom's_Hirshfeld_moment_muB": 0.0, "change_in_the_work_function_eV": 0.08, "adatom's_rough_share_of_the_motion_along_the_path": 0.53, "atoms_around_the_adatom_A": "Au 0.00 0.00 0.00; Mo -1.88 -1.86 0.10; Mo 1.05 1.06 -2.21; Mo 2.64 -0.55 -0.76; Mo -0.56 2.64 -0.76; Mo 0.97 -2.10 -2.09; Mo -2.11 0.98 -2.09; Mo 2.52 2.53 -0.77; Mo -2.14 -2.13 -2.26; Mo -0.55 -0.54 -3.74; Mo -0.50 -3.86 -0.66; Mo -3.88 -0.50 -0.66"}, "end of the exchange": {"nearest_neighbours_A": "1 Mo at 2.78, 1 Mo at 2.80, 2 Mo at 2.82, 1 Mo at 2.87, 2 Mo at 3.00, 2 Mo at 3.10, 1 Mo at 3.32", "height_over_the_clean_slab's_outermost_atom_A": 0.31, "most_displaced_atom_of_the_slab": "Mo, by 3.07 Å, with its neighbours 1 Mo at 2.35, 2 Mo at 2.49 Å", "place": "in the place of the atom that it pushed out", "adatom's_Bader_charge_e": -0.84, "adatom's_Hirshfeld_moment_muB": 0.0, "change_in_the_work_function_eV": -0.19, "atoms_around_the_adatom_A": "Au 0.00 0.00 0.00; Mo 1.55 1.55 -1.71; Mo -1.82 -1.82 1.10; Mo -1.60 1.56 -1.72; Mo 1.56 -1.60 -1.72; Mo -1.59 -1.59 -1.78; Mo 2.98 -0.02 -0.34; Mo -0.02 2.98 -0.35; Mo -0.17 -3.08 -0.27; Mo -3.08 -0.18 -0.27; Mo -0.03 -0.03 -3.32"}}, "in_the_other_searches": {"RPBE": {"lowest site": {"place": "a fourfold hollow", "nearest_neighbours_A": "1 Mo at 2.88, 1 Mo at 2.89, 2 Mo at 2.90, 1 Mo at 3.38", "size_of_the_adatom's_moment_muB": 0.0}, "saddle of the easiest hop": {"place": "a bridge", "nearest_neighbours_A": "2 Mo at 2.71", "size_of_the_adatom's_moment_muB": 0.0}}}, "clean_surface": {"work_function_eV": {"PBEsol": 4.1, "r²SCAN+rVV10": 4.1, "RPBE": 3.81}, "top_layer's_d_band_centre_from_the_Fermi_level_eV": {"PBEsol": {"Mo": -0.02}}, "largest_Hirshfeld_moment_of_an_atom_muB": {"PBEsol": 0.0, "r²SCAN+rVV10": 0.69, "RPBE": 0.0}}, "free_atom": {"moment_muB": {"PBEsol": 1.0, "r²SCAN+rVV10": 1.0, "RPBE": 1.0}}, "notes_on_the_results": {"doubts": ["The separate search in RPBE gave a lower barrier for hopping in the easiest direction. Its saddle isn't quite PBEsol's, so the difference may be a missed path's, and not the functional's.", "The separate search in RPBE gave a lower barrier for hopping in any other direction. Its saddle isn't quite PBEsol's, so the difference may be a missed path's, and not the functional's.", "At the saddle of the exchange an atom far from the adatom has moved by 0.4 Å, so its energy probably depends on the cell's size.", "The clean slab is magnetic in r²SCAN+rVV10 (up to 0.69 μB on an atom), but not in PBEsol and RPBE. That magnetism may be an error of the functional, which its values then carry."]}, "run_times": ["r²SCAN+rVV10 relaxation of a bulk metal in the DFT code (1 atoms): 9 s on 8 vCPUs (AMD EPYC).", "r²SCAN+rVV10 relaxation of a clean slab (96 atoms): 3,451 s on 16 vCPUs (AMD EPYC).", "PBEsol relaxation of a bulk metal in the DFT code (1 atoms): 7 s on 8 vCPUs (AMD EPYC).", "PBEsol relaxation of a clean slab, 2 runs (96 atoms): 278 to 531 s each on 16 vCPUs (AMD EPYC).", "search for sites and paths on the learned potential PET-MAD-S v1.6.0 (97 atoms): 521 s on 8 vCPUs (AMD EPYC).", "PBEsol single points that steer the search in the DFT code, 4 runs (97 atoms): 100 to 419 s each on 16 vCPUs (AMD EPYC, AMD EPYC 9755, Intel Xeon).", "search for sites and paths on the learned potential PET-MAD-S v1.6.0, corrected to the DFT points so far, 11 runs (97 atoms): 369 to 4,531 s each on 8 vCPUs (AMD EPYC, Intel Xeon).", "PBEsol points that settle a minimum, and its search for lower states, in the DFT code, 2 runs (97 atoms): 558 to 829 s each on 16 vCPUs (AMD EPYC).", "PBEsol points that settle a saddle, and its search for lower states, in the DFT code, 4 runs (97 atoms): 641 to 914 s each on 16 vCPUs (AMD EPYC, Intel Xeon).", "PBEsol single point of a clean slab, with the search for lower states, in the DFT code (96 atoms): 424 s on 16 vCPUs (AMD EPYC).", "PBEsol states of a free atom in the DFT code (1 atoms): 10 s on 8 vCPUs (AMD EPYC).", "PBEsol single points for the adatom's vibrations in the DFT code, 3 runs (97 atoms): 584 to 809 s each on 16 vCPUs (Intel Xeon 6975P-C, Intel Xeon Platinum 8175M, Intel Xeon Platinum 8488C).", "r²SCAN+rVV10 single point of a clean slab, with the search for lower states, in the DFT code (96 atoms): 1,305 s on 16 vCPUs (AMD EPYC).", "r²SCAN+rVV10 states of a free atom in the DFT code (1 atoms): 21 s on 8 vCPUs (AMD EPYC).", "r²SCAN+rVV10 points that settle a minimum, and its search for lower states, in the DFT code (97 atoms): 1,542 s on 32 vCPUs (Intel Xeon).", "r²SCAN+rVV10 points that settle a saddle, and its search for lower states, in the DFT code, 3 runs (97 atoms): 846 to 2,110 s each on 32 vCPUs (AMD EPYC, Intel Xeon).", "RPBE relaxation of a bulk metal in the DFT code (1 atoms): 7 s on 8 vCPUs (AMD EPYC).", "RPBE relaxation of a clean slab, 2 runs (96 atoms): 254 to 824 s each on 16 vCPUs (AMD EPYC).", "RPBE single point of a clean slab, with the search for lower states, in the DFT code (96 atoms): 613 s on 16 vCPUs (AMD EPYC).", "RPBE states of a free atom in the DFT code (1 atoms): 9 s on 8 vCPUs (AMD EPYC).", "RPBE points that settle a minimum, and its search for lower states, in the DFT code, 9 runs (97 atoms): 507 to 1,193 s each on 16 vCPUs (AMD EPYC, Intel Xeon).", "RPBE points that settle a saddle, and its search for lower states, in the DFT code, 7 runs (97 atoms): 812 to 3,453 s each on 16 vCPUs (AMD EPYC, Intel Xeon).", "RPBE single points that steer the search in the DFT code, 8 runs (97 atoms): 54 to 827 s each on 16 vCPUs (AMD EPYC, Intel Xeon, Intel Xeon 6975P-C, Intel Xeon Platinum 8488C).", "search for sites and paths on the learned potential PET-MAD-S v1.6.0, corrected to the DFT points so far (97 atoms): 1,232 s on 16 vCPUs (AMD EPYC).", "RPBE points that settle a saddle, and its search for lower states, in the DFT code (97 atoms): 83 s on one H100.", "RPBE single points that steer the search in the DFT code (97 atoms): 9 s on one H100."]}